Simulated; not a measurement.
{"formula": "In3ThCl7", "space_group": "Cm", "property": "orbital make-up of the electronic states", "method": {"name": "r²SCAN+rVV10, with Löwdin's projections of the states", "program": "our DFT code", "known_error": "In our tests on 61 crystals, our DFT code and VASP agreed within 0.05 eV on a centre and 1 point on a share nine times in ten, but another choice of orbitals often changes a share by 10 to 60% of itself, and typically moves a centre by 0.1 eV, or by 0.3 for an early metal's d and 0.7 for a metal's p."}, "notes": ["Our DFT code projects the states on free atoms' orbitals, made orthogonal by Löwdin's method, and our own script averages over energy, so counts and shares are approximate.", "A shell's centre is the mean energy of the middle 80% of its filled states, over all its element's atoms, and its marks are the means around their 10% and 90% points. Its count includes its share of the bonds, so a formally empty shell has one too.", "Energies are from the valence-band top, and states are counted down to −12 eV, or −17 for In 5s, In 5p, Th 6d and Cl 3p. A shell may have gaps between its marks, so its centre is a mean and needn't be a level. Weight in a distant band can pull a mark far out, and the centre too.", "The shares of the highest filled and the lowest empty state are means over any states that are degenerate with them. Those within 0.3 eV can differ, since a flatter band nearby can outweigh that state.", "In reality the 5f states of Th are much changed by spin–orbit coupling and by correlation, which are left out, so their figures are only a rough guide.", "The rest of the states lies in shells that aren't named, such as most elements' outer s, or in no orbital, as between the atoms. Most metals' empty p shells aren't projected on, so their neighbours' counts and shares take in part of that weight.", "The d shell of Th is wide enough to take in part of the neighbours' states, so its weight in the filled states can be too high.", "The f shell of Th is empty in the free atom, so its count is mixed in from other states, and its weight in the filled states depends much on the projection.", "r²SCAN puts the empty f levels of Th too low, so their share of the lowest empty states can be too high.", "These states are calculated without spin–orbit coupling, which would split In 5p, Th 5f and Th 6d.", "The remaining notes are on the crystal's structure and ground state.", "The gap of a halide in r²SCAN+rVV10 is typically 25 to 35% too narrow, by our tests."], "caution": "The crystal's structure or ground state is in some doubt; see the notes after the results.", "structure": {"cell": {"a": 10.801, "b": 9.206, "c": 8.877, "beta": 129.11}, "sites": [["In", "2a", 0, 0, 0], ["In", "4b", 0.0067, 0.3031, 0.3899], ["Th", "2a", 0.4217, 0, 0.8337], ["Cl", "2a", 0.1017, 0, 0.4734], ["Cl", "2a", 0.2532, 0, -0.0395], ["Cl", "2a", 0.64, 0, 0.7791], ["Cl", "4b", 0.1196, 0.3185, 0.1489], ["Cl", "4b", 0.3626, 0.2751, 0.67]], "relaxed_in": "r²SCAN+rVV10", "starting_structure": "a calculated one from the Alexandria database"}, "values": {"filled_shells": {"In 5s": {"electrons_per_atom": 1.9, "centre_eV": -2.09, "lower_mark_eV": -4.9, "upper_mark_eV": -0.2}, "In 5p": {"electrons_per_atom": 0.8, "centre_eV": null, "lower_mark_eV": null, "upper_mark_eV": -1.4}, "Th 6d": {"electrons_per_atom": 2.0, "centre_eV": null, "lower_mark_eV": null, "upper_mark_eV": -2.4}, "Th 5f": {"electrons_per_atom": 0.6, "centre_eV": -2.53, "lower_mark_eV": -3.7, "upper_mark_eV": -0.6}, "Cl 3p": {"electrons_per_atom": 5.4, "centre_eV": -2.89, "lower_mark_eV": -4.3, "upper_mark_eV": -1.6}}, "shares_within_0.3_eV_of_the_valence_band_top_percent": {"In 5s": 56, "Cl 3p": 36, "In 5p": 2, "Th 5f": 2, "Th 6d": 2, "the rest": 2}, "shares_within_0.3_eV_of_the_conduction_band_bottom_percent": {"In 5p": 47, "Th 5f": 35, "Th 6d": 4, "Cl 3p": 4, "In 5s": 2, "the rest": 8}, "shares_of_the_highest_filled_state_percent": {"In 5s": 60, "Cl 3p": 33, "In 5p": 3, "Th 5f": 2, "Th 6d": 1, "the rest": 1}, "shares_of_the_lowest_empty_state_percent": {"In 5p": 69, "Th 5f": 11, "Cl 3p": 4, "In 5s": 4, "Th 6d": 2, "the rest": 11}}, "ground_state": {"method": "r²SCAN+rVV10", "program": "our DFT code", "energy_above_hull_meV_per_atom": 50, "magnetic_order": "none"}, "notes_on_the_results": {"notes": ["Part of In 5p lies far down, among the s bands, which pull its lower mark down to −14.9 eV, and can pull its centre too, which comes out at −4.84 eV, so neither is given as a value.", "Part of Th 6d lies far down, among the s bands, which pull its lower mark down to −15.1 eV, and can pull its centre too, which comes out at −5.40 eV, so neither is given as a value.", "The remaining notes are on the crystal's structure and ground state.", "The crystal's relaxation moved far from the starting structure."]}, "run_times": {"this_property": ["Our DFT code, r²SCAN+rVV10 single point with density of states (11 atoms, 4×4×4 k-mesh, 9×9×9 k-mesh for the density of states): 40 s on 16 vCPUs (AMD EPYC)."]}}